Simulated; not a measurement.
{"formula": "Nb4GaC3", "space_group": "P6_3/mmc", "property": "electron–phonon coupling and superconductivity", "method": {"name": "Harmonic phonons and their coupling to the electrons by linear response in r²SCAN, without spin–orbit coupling, and then the isotropic Eliashberg equations, with an assumed μ* of 0.13, the conventional value (arXiv:cond-mat/9604124), which we take at the phonons' root mean square energy", "program": "dft", "known_error": "In our tests on 39 superconductors it gave 0.3 to 5.5 times the measured transition temperature, and typically 1.3 times, on 20 its λ was typically 1.5 times the value inferred from experiment, and a few metals that hardly superconduct, or don't, got transitions of up to 12 K."}, "notes": ["The mesh of phonons stands for a supercell 13 Å wide. The electrons' smearing of 0.4 eV, with which the phonons were calculated, can hide a weak charge-density wave. For the sums over the Fermi surface, the phonons and their coupling were interpolated onto a much denser mesh.", "Our own script gets the gap at 0 K, which is Δ and not 2Δ, from the isotropic transition by Mitrović's fit, the coherence length from that gap, and the penetration depth from λ and the plasma energy, as means over directions for a crystal without defects."], "caution": "Some of these results are doubtful; see the notes after them.", "structure": {"cell": {"a": 3.153, "c": 23.933}, "sites": [["Nb", "4e", 0, 0, 0.1586], ["Nb", "4f", "1/3", "2/3", 0.0559], ["Ga", "2c", "1/3", "2/3", 0.25], ["C", "2a", 0, 0, 0], ["C", "4f", "1/3", "2/3", 0.6096]], "relaxed_in": "r²SCAN", "starting_structure": "a calculated one, made by putting other elements into a structure from the Materials Project or the Crystallography Open Database and relaxing it with the learned potential PET-OMat"}, "values": {"electron_phonon_coupling_lambda": 0.41, "lambda_by_the_element_that_moves": {"Nb": 0.25, "Ga": 0.06, "C": 0.09}, "three_lowest_branches_share_of_lambda_percent": 9, "most_strongly_coupled_share_of_the_zone_that_gives_half_of_lambda_percent": 43, "superconducting_temperature_K": 0.56, "superconducting_temperature_at_other_mu_star_K": {"0.10": 1.3, "0.16": 0.2}, "superconducting_temperature_anisotropic_K": 0.61, "superconducting_temperature_by_mcmillans_formula_K": 0.67, "superconducting_temperature_by_allen_and_dynes_formula_K": 0.68, "superconducting_gap_meV": 0.086, "london_penetration_depth_nm": 67, "coherence_length_nm": 800, "sommerfeld_coefficient_with_phonon_enhancement_mJ_per_K2_per_mol_of_formula_units": 7.5, "states_of_both_spins_at_fermi_level_per_eV_per_atom": 0.28, "plasma_energy_eV": 3.5, "root_mean_square_fermi_speed_1e6_m_per_s": 0.46, "coupling_weighted_logarithmic_mean_phonon_energy_meV": 29, "coupling_weighted_root_mean_square_phonon_energy_meV": 41, "lambda_times_mean_square_phonon_energy_meV2": 690, "phonon_energy_below_which_half_of_lambda_lies_meV": 25, "highest_phonon_energy_meV": 82}, "ground_state": {"method": "r²SCAN", "program": "dft", "energy_above_hull_meV_per_atom": 0, "magnetic_order": "none"}, "notes_on_the_results": {"notes": ["The anisotropic transition temperature is from equations that let the gap vary over the Fermi surface, and follow the density of states away from the Fermi level. At a quarter of that temperature, the middle 90% of the states at the Fermi level have gaps of 0.074 to 0.109 meV, a spread of 39% of their mean. With a transition under 1 K, that spread is unsure, and isn't among the values.", "With an eighth of the points on the mesh for the Fermi surface, λ comes out within 1%, and the transition within 0.1 K. The full mesh's density of states is within 3% of the converged one. The phonons' own mesh wasn't refined. At q = (0, 0, 0.5) and q = (0.5, 0, 0.5) in the reciprocal axes of the cell that is given, where a distortion would double the primitive cell, the phonons are merely interpolated, so an instability there could be missed."]}, "run_times": {"this_property": ["r²SCAN single point, 2 runs (16 atoms): 4 s (49 k-points) and 25 s (768 k-points) on 4 vCPUs.", "r²SCAN relaxation (16 atoms, 288 k-points, 4 steps): 43 s on 4 vCPUs (Intel Xeon Platinum 8375C).", "r²SCAN DFPT electron–phonon coupling with its ground state, Boltzmann resistivity and Eliashberg equations (16 atoms, 432 k-points, 16-point q-mesh, 8,192-point fine k- and q-mesh): 79 min on 60 vCPUs (Intel Xeon).", "Together these used 79 vCPU-hours."]}}